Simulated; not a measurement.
{"step": "OCHCHCO* → OCCHCO* + H*", "face": "Rh(100)", "about": "Part of a network of reactions for the thermal atomic layer deposition of Rh on itself. The slab was cut from the crystal at rev-vdW-DF2's lattice (a = 3.811 Å), and is 7.6 Å thick, with its lowest 60% of atoms held. In rev-vdW-DF2 its surface energy is 14% above that of the lowest face that was tried, (111). In rev-vdW-DF2's tests of this slab with Cl, CO and an adatom, a finer k-mesh than the energies' moved an energy of adsorption by up to 0.01 eV (0.6%), a wider cell (where the site was the same) by 0.007 eV (0.4%), and more held layers by 0.02 eV (1.1%), where the percentages are of those energies' mean size.", "method": "Plane-wave PAW DFT in our DFT code. rev-vdW-DF2 made the structures and vibrations, from starts that learned potentials proposed, and r²SCAN+rVV10, optB88-vdW and RPBE are single points on those structures. optB88-vdW is close kin to rev-vdW-DF2, so their agreement shows little, and RPBE has no dispersion, so it binds large fragments too weakly. A star marks what is adsorbed. Each fragment is alone in its cell on a clean face, where a film that grows is crowded and rough. Energies are electronic, with no zero-point energy unless they say so. The slab is Rh80, with its lowest 48 atoms held, in a cell of 1.16 nm² by 22.5 Å, with a dipole correction. Its k-mesh is 2×2 shifted for structures and 3×3 for energies, which are extrapolated from a Gaussian smearing of 0.2 eV. Each energy had a search for lower electronic states. rev-vdW-DF2's also tested for a magnet, and the other methods have spin only where it found one. Wavenumbers are with the slab held still, so by the reduced mass the stretch of a bond to one of its atoms is too low, by up to about half where that atom is much the lighter. Reactants and products are each at their lowest found, and apart, from runs that aren't among those timed here. Free molecules and solids were relaxed in rev-vdW-DF2 too, in cells and meshes of their own, and each method has one cutoff for them and the slab. Atoms count as bonded within 1.22 times the sum of their covalent radii plus 0.1 Å, and hollows of different stacking aren't told apart.", "search": "The learned potential PET-MAD began 18 scans and 40 guesses with the bonds half made, and refined the lowest, which it also tried at 24 other places. Another learned potential climbed from 32 copies of the lowest tops. DFT tried 4 of the lowest paths, and a lower one may exist. Moves between sites and conformers are taken to be faster than the step. One calculator jumped between all these structures, which is the likely cause of any warning on its trajectory's energy.", "known_errors": ["Against 15 barriers of small molecules on Ru, Rh, Ir and NiAl, derived from measurements (three are those of functionals that match molecular beams, one of them RPBE), the mean absolute error was 0.41 eV (46% of the mean size) in rev-vdW-DF2, 0.50 (55%) in r²SCAN+rVV10, 0.35 (39%) in optB88-vdW and 0.16 (18%) in RPBE. On average rev-vdW-DF2 put the 7 from the gas 0.56 eV (77%) too low, the 5 splittings on the surface 0.29 eV (31%) too low and the 3 recombinations 0.28 eV (22%) too high. In rev-vdW-DF2, 29 differences between them of over 0.2 eV (0.87 on average) were 58% off, and 86% had the right sign. So rev-vdW-DF2 missed our pass mark (0.2 eV and 25%, with differences under 50% off and 85% right in sign). RPBE met it. Trends between faces are barely tested. No measured case had a halogen, a precursor or a large ligand, or was on Mo or a silicide.", "A random 162 steps were searched again on PET-MAD alone, about three times as hard and from another seed. In rev-vdW-DF2 its top was over 0.1 eV lower (about 14% of a typical barrier) in 24, and that much higher in 11. Only 10 of the lower ones were converged saddles that lead to the products, and those were at most 0.5 eV lower.", "As a test of the program alone, VASP made r²SCAN+rVV10 single points on the same structures for 1099 steps of smaller fragments without spin. Its barriers differed from our DFT code's by a mean 0.004 eV (0.6% of their mean size), and by at most 0.03."], "outcome": "The top is a saddle that was converged on DFT's forces, with a negative curvature along its mode. DFT relaxations from its two sides gave the structures before and after it. Those could stop at 0.05 eV/Å, so either may be a shelf and no true minimum.", "top_above_the_reactants_eV": {"rev-vdW-DF2": 0.72, "r²SCAN+rVV10": 0.83, "optB88-vdW": 0.74, "RPBE": 0.47, "range": "0.36 eV, 52% of their mean size (0.11 eV without RPBE)"}, "top_above_the_free_molecule_eV": {"rev-vdW-DF2": -2.23, "r²SCAN+rVV10": -2.7, "optB88-vdW": -2.11, "RPBE": -0.83, "range": "1.87 eV, 95% of their mean size (0.59 eV without RPBE)", "signs": "agree"}, "reaction_energy_eV": {"rev-vdW-DF2": 0.19, "r²SCAN+rVV10": 0.24, "optB88-vdW": 0.21, "RPBE": -0.04, "range": "0.28 eV, 165% of their mean size (0.05 eV without RPBE)", "signs": "differ, but only by RPBE's"}, "rates": {"about": "By transition-state theory, at kT/h over the highest in free energy of the top and the two sides, with no tunnelling, diffusion or count of equivalent paths. Where two fragments meet, a constant is per site, and is to be multiplied by both coverages. The adsorbate's atoms vibrate harmonically on a rigid slab, with imaginary modes and those under 50 cm⁻¹ raised to that, which understates the entropy of what is loosely bound.", "°C": [200, 300, 400], "forward": {"rev-vdW-DF2_zero_point_change_to_the_top_eV": -0.17, "rev-vdW-DF2_prefactor_over_the_top_at_300_°C_per_s": "2.1e+13", "log10_rate_constant_per_s": {"rev-vdW-DF2": [7.5, 8.6, 9.3], "r²SCAN+rVV10": [6.3, 7.6, 8.5], "optB88-vdW": [7.2, 8.3, 9.2], "RPBE": [10.1, 10.8, 11.2], "range": [3.8, 3.2, 2.7], "range_without_RPBE": [1.2, 1.0, 0.8]}}, "backward": {"rev-vdW-DF2_zero_point_change_to_the_top_eV": -0.01, "rev-vdW-DF2_prefactor_over_the_top_at_300_°C_per_s": "2.9e+12", "log10_rate_constant_per_s": {"rev-vdW-DF2": [7.0, 8.0, 8.7], "r²SCAN+rVV10": [6.4, 7.4, 8.2], "optB88-vdW": [6.9, 7.9, 8.6], "RPBE": [7.3, 8.2, 8.8], "range": [0.9, 0.8, 0.6], "range_without_RPBE": [0.6, 0.6, 0.5]}}, "from_the_gas": {"about": "Of an ideal gas that is trapped at every collision, and then either leaves or takes this step, on 15 sites a nm².", "collisions_per_site_and_s_at_10_Pa": [9600.0, 8800.0, 8100.0], "log10_chance_per_collision": {"rev-vdW-DF2": [0.0, 0.0, 0.0], "r²SCAN+rVV10": [0.0, 0.0, 0.0], "optB88-vdW": [0.0, 0.0, 0.0], "RPBE": [0.0, 0.0, 0.0], "range": [0.0, 0.0, 0.0], "range_without_RPBE": [0.0, 0.0, 0.0]}}}, "in_rev-vdW-DF2": {"apart": {"OCHCHCO*": "O to 2 Rh (×2); C to 2 Rh; C to 1 Rh", "H*": "H to 2 Rh", "OCCHCO*": "C to 1 Rh (×2); C to 2 Rh; O to 2 Rh"}, "along_the_path": {"before": {"eV_against_the_top_on_the_structures_mesh": -0.09, "parting_C5–H6_Å": 1.17, "bonded": "O to 2 Rh; C to 2 Rh; C to 1 Rh"}, "top": {"eV_against_the_top_on_the_structures_mesh": 0.0, "parting_C5–H6_Å": 1.39, "bonded": "O to 2 Rh; C to 2 Rh; C to 1 Rh (×2); H to 2 Rh"}, "after": {"eV_against_the_top_on_the_structures_mesh": -0.52, "parting_C5–H6_Å": 3.82, "bonded": "O to 2 Rh; C to 2 Rh; C to 1 Rh (×2); H to 2 Rh"}}, "at_the_top": {"bonds_to_the_slab_Å": {"O1–Rh(s)": [2.16, 2.24], "C2–Rh(s)": [1.98, 2.12], "C3–Rh(s)": [2.17], "C5–Rh(s)": [2.28], "H6–Rh(s)": [1.87, 1.92]}, "own_bonds_Å": {"O1–C2": 1.34, "C2–C3": 1.44, "C3–H4": 1.1, "C3–C5": 1.47, "C5–H6": 1.39, "C5–O7": 1.21}, "bader_charge_e": -0.72, "bader_charges_e": {"O1": -0.97, "C2": 0.43, "C3": -0.08, "H4": 0.1, "C5": 0.87, "H6": -0.03, "O7": -1.04}, "work_function_eV": {"clean": 5.37, "with_it": 5.53}, "d_band_centre_of_the_bonded_atoms_when_clean_eV": -1.69, "largest_move_of_a_slab_atom_Å": 0.16, "wavenumbers_cm-1": "253i 84 151 186 221 304 349 362 463 491 587 771 831 862 930 1041 1061 1150 1289 1668 3033", "structure_Å": "O1 0.00 0.00 1.60; C2 1.33 0.00 1.39; C3 2.16 0.91 2.13; H4 1.70 1.53 2.91; C5 3.63 0.97 2.13; H6 4.19 0.01 1.30; O7 4.34 1.46 2.97; Rh(s) -0.76 -1.33 0.07; Rh(s) -0.77 1.43 0.06; Rh(s) 1.93 -1.32 0.04; Rh(s) 1.92 1.54 0.07; Rh(s) 4.59 1.39 0.10; Rh(s) 4.62 -1.34 0.01"}}, "notes": ["No barrier was sought between the gas and its adsorbed state."], "run_times": ["a search for a fragment's poses with the learned potential PET-MAD (87 atoms): 558 s on 16 vCPUs (AMD EPYC).", "a search for a step's saddles with the learned potential PET-MAD (87 atoms): 988 s on 16 vCPUs (Intel Xeon).", "rev-vdW-DF2 search for a saddle and its ends in our DFT code, with the learned potential PET-MAD choosing the steps, 2 runs (87 atoms): 511 to 3,696 s each on 16 vCPUs (AMD EPYC, Intel Xeon).", "rev-vdW-DF2 relaxation of a slab in our DFT code (80 atoms): 67 s on 16 vCPUs (Intel Xeon).", "rev-vdW-DF2 single point on a slab in our DFT code, with a search for lower electronic states, 3 runs (80 to 87 atoms): 26 to 531 s each on 16 vCPUs (AMD EPYC).", "r²SCAN+rVV10 single point on a slab in our DFT code, with a search for lower electronic states, 2 runs (80 to 87 atoms): 156 to 309 s each on 16 vCPUs (AMD EPYC, Intel Xeon).", "optB88-vdW single point on a slab in our DFT code, with a search for lower electronic states, 2 runs (80 to 87 atoms): 98 to 105 s each on 16 vCPUs (Intel Xeon).", "RPBE single point on a slab in our DFT code, with a search for lower electronic states, 2 runs (80 to 87 atoms): 41 to 53 s each on 16 vCPUs (AMD EPYC, Intel Xeon).", "searches for saddles and their ends with a learned potential, and not DFT (87 atoms): 13 s on one shared H100.", "rev-vdW-DF2 force constants of an adsorbate by finite differences in our DFT code, 2 runs (87 atoms): 437 to 1,203 s each on 16 vCPUs (AMD EPYC, Intel Xeon)."]}